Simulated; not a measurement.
{"formula": "PbB4O7", "space_group": "Pmn2_1", "property": "point defect", "of": {"defect": "interstitial B"}, "method": {"name": "r²SCAN supercell at one k-point, searched from several starting structures in PBEsol, corrected for its size, and set against HSE06's band edges", "program": "VASP 6.6.1, with our DFT code for the band edges and the permittivity, and pydefect 0.10.1 for the correction"}, "notes": ["Charges from +3 to +1 were calculated, in a supercell of 120 atoms whose images lie 9.6 Å apart. There, at one mean-value k-point, away from Γ, VASP relaxed six defect structures with PBEsol, and then, with r²SCAN, the best at each charge that the defect held. A relaxation stops, often at its first step in the second functional, once it is predicted to gain under 4 meV more in the first or 8 meV in the second, and that gain is counted. One that runs out of steps may have up to 50 meV left. The size correction (after Kumagai and Oba) uses a static permittivity of 12 to 22 by axis.", "Each charge's spin was chosen at a k-point that splits degenerate levels, and in PBEsol unless another came close there, so a higher one may be the true one. Only its likeliest places were calculated, so a lower one may have been missed. Only the nearest neighbours are listed, so longer bonds may be left out. In such a compound of Pb, HSE06's gap may be too wide as well as too narrow, and the levels' depths err with it. The edges' error also passes into the formation energies of charged states, and of those with a shallow or localised carrier.", "The remaining notes are on the crystal's structure and ground state.", "The gap in r²SCAN is typically 20 to 30% too narrow, by our tests.", "With spin–orbit coupling a gap in r²SCAN is usually too narrow, so it needn't be nearer the real one than the gap without."], "caution": "Some of these results are doubtful; see the notes after them.", "values": {"host_band_gap_eV": 5.63, "stable_charges": [3, 2, 1, 0], "further_charges_may_be_stable": true, "transition_levels": [{"charges": "+3/+2", "above_valence_band_eV": 3.58, "below_conduction_band_eV": 2.05}, {"charges": "+2/+1", "above_valence_band_eV": 4.25, "below_conduction_band_eV": 1.37}, {"charges": "+1/0", "above_valence_band_eV": null, "below_conduction_band_eV": null}], "formation_energy_with_fermi_level_at_valence_band_top_eV": {"+3": -5.23, "+2": -1.65, "+1": 2.61, "0": null}, "formation_energy_with_fermi_level_in_mid_gap_eV": 3.21, "growth_for_these_energies": {"favours_the_defect": "most", "chemical_potentials_from_elements_at_0_K_eV": {"B": -0.88}, "in_equilibrium_with": ["elemental Pb", "solid B₂O₃ from the Materials Project"]}, "opposite_growth": {"chemical_potentials_from_elements_at_0_K_eV": {"B": -4.96}, "in_equilibrium_with": ["O₂ gas at 1000 K and 1 bar", "solid Pb₆B₁₀O₂₁ from the Materials Project"], "adds_to_formation_energy_eV": 4.08}, "unpaired_electrons": {"+3": 0, "+2": 1, "+1": 0}, "capture_of_a_carrier": {"charge_before": 2, "captures": "hole", "zero_phonon_line_eV": 3.58, "relaxation_energy_eV": 1.46, "mean_phonon_energy_meV": 87, "huang_rhys_factor": 16.7, "classical_barrier_to_nonradiative_capture_eV": 0.77, "emission_peak_if_radiative_eV": 2.12, "emission_width_at_300_K_eV": 0.87}}, "structure": {"cell": {"a": 10.858, "b": 4.46, "c": 4.249}, "sites": [["Pb", "2a", 0, 0.1962, 0], ["B", "4b", 0.1221, 0.6741, 0.4926], ["B", "4b", 0.2485, 0.8233, 0.9653], ["O", "2a", 0, 0.7641, 0.3852], ["O", "4b", 0.1367, 0.7304, 0.8245], ["O", "4b", 0.1446, 0.3609, 0.419], ["O", "4b", 0.2194, 0.872, 0.3197]], "relaxed_in": "r²SCAN", "starting_structure": "a measured one from the Crystallography Open Database"}, "ground_state": {"method": "r²SCAN", "program": "our DFT code", "energy_above_hull_meV_per_atom": 0, "magnetic_order": "none"}, "notes_on_the_results": {"notes": ["Aligned by the mean electrostatic potential, HSE06's valence-band top lies 0.65 eV below r²SCAN's, and its conduction-band bottom 0.17 eV above r²SCAN's, whose gap is 4.80 eV with the supercell's settings. These values leave out spin–orbit coupling, which narrows the ground state's gap by 0.58 eV. Unless it is said below, a deep level stays put while those edges move, so its depth changes by that edge's shift.", "The level (+1/0) isn't settled: at a charge of 0, its electron might trap itself in so polar a crystal, and no distortion that would trap it was calculated. It isn't known whether the defect can turn negative.", "At a charge of +3, it has 3 O at 1.41 Å. At a charge of +2, with one unpaired electron and 68% of the atoms' spin on one B and one Pb, it has 3 O at 1.47 to 1.51 Å. At a charge of +1, it has 3 O at 1.51 to 1.60 Å.", "From its element at 0 K, whatever else that would form, it costs 0.88 eV less.", "At a charge of +2 the defect can capture a hole from the valence-band top, which frees 3.58 eV. The atoms then move, by 2.2 amu^½ Å in mass-weighted distance, and give 1.46 eV to phonons, so the emission peaks at 2.12 eV. Of that relaxation, 0.38 eV is the correction for the cell's size, mostly for the ions' polarisation beyond it. The motion and its forces are only those within the cell. By the forces that set off that motion, the phonons' mean energy is 87 meV, and so the Huang–Rhys factor is 17. That makes the band 0.84 eV wide at half its height in the cold, and 0.87 eV at 300 K. The two states' parabolas cross 0.77 eV up, which is the classical barrier to capture without light. Any error in HSE06's gap passes into these energies. Stiff modes rule the phonons' mean energy, so the Huang–Rhys factor is a lower bound. The hole is taken from its band's edge, though by this method it first traps itself in this crystal, by 0.31 eV, which would lower the zero-phonon line by as much. In our tests in GaN, this method's emission peaks were 0.15 to 0.9 eV too low.", "These further numbers aren't settled. With a calculated band mass of 0.65 free-electron masses, a hydrogen-like model would bind the electron at a charge of 0 by roughly 0.036 eV.", "These numbers aren't settled, and are only for information. With the Fermi level at the valence-band top, the formation energy came out at 8.20 eV or less at a charge of 0. A bound isn't a run's energy, but that of the next charge with a weakly bound carrier added.", "O₂ is taken as no richer than at 1000 K and 1 bar, and all else is at 0 K. With the Fermi level less than 1.74 eV above the valence-band top its energy is below zero, so it would form until it had pushed the Fermi level back."], "on_the_method": {"known_error": "This sort of defect wasn't checked systematically, but donors' levels deeper than 0.1 eV were 0.4 eV from measured ones on average, and anion vacancies' 0.6 eV; formation energies were 0.5 eV off for Schottky and Frenkel pairs, nearly all in halides, and a like calculation of neutral oxygen vacancies was 0.8 eV off."}}, "run_times": {"this_property": ["Our DFT code, r²SCAN single point (24 atoms, 60 k-points): 11 s on 4 vCPUs (AMD EPYC).", "Our DFT code, HSE06 single point with band energies (24 atoms, 36 k-points, bands at 3 k-points): 42 s on 16 vCPUs (AMD EPYC).", "Our DFT code, r²SCAN single point with band energies (24 atoms, 147 k-points, bands at 4 k-points): 23 s on 4 vCPUs (Intel Xeon).", "Our DFT code, r²SCAN DFPT Γ-point phonons, permittivity and Born charges with their ground state (24 atoms, 60 k-points, further k-points of its own for the field's response): 50 s on 16 vCPUs (AMD EPYC).", "pydefect, finite-size charge corrections, 11 runs: 1 to 2 s each on 4 vCPUs (AMD EPYC), summing to 13 s.", "Its runs, timed or not, include those on the perfect crystal, and any on an element, but not those behind its hull of competing phases."]}}